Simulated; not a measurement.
{"material": "amorphous Sn₀.₈Dy₀.₂O₁.₉ on GaN", "family": "amorphous insulators on GaN and silicon carbide", "design": {"channel": "GaN", "host": "Sn", "guest": "Dy", "share": 0.2, "nitrogen": 0}, "what": "one cell of amorphous Sn₀.₈Dy₀.₂O₁.₉", "formula": "Dy8Sn32O76", "method": "Quenched from the melt with the learned potential PET-MAD, which also gave the vibrations, and relaxed with its cell in r²SCAN (our DFT code). The gap with vibrations is from one snapshot, so its difference from the gap at rest is noisy. A gap is at Γ. It passes over one filled level for every 20 anions, and up to as many empty ones that are spread over fewer than ten atoms. The optical permittivity is from r²SCAN in VASP.", "check_against_measurements": {"summary": "Barriers for holes were compared with 18 photoemission values from three groups, mostly of simple oxides on GaN. A change of insulator within one group's values was 0.63 eV off, against 1.03 eV for predicting no change, but among the metal oxides alone it was hardly better than predicting no change. Barriers for electrons failed the same check (1.6 eV off, no better than no change), and oxynitrides, the interface's own dipole and the other properties are unchecked.", "properties": {"barrier for holes": {"bar": "missed, with an error in a change of 0.63 eV, where 0.5 was allowed and predicting no change gives 1.03", "least_change_taken_as_resolved": "0.65 eV"}}, "failed": {"barrier for electrons": "an error in a change of 1.63 eV, against a bar of 0.50 and 1.60 for predicting no change"}}, "known_limit": "Against 12 measured cases on GaN and SiC, ten of this method's conduction edges were within about 0.8 eV, as often high as low. MgO's was about 3 eV too low, and that of an oxide of Al and Ti 1.5 eV too high. So a change in the barrier for electrons between insulators was no better than predicting none. Where our DFT code holds a lanthanide's 4f shell in the core, it uses pslibrary's PAW files with an added f projector. That projector was set by agreement with VASP, so a repeat in VASP isn't wholly independent.", "caveats": ["The learned potential treated Dy as Y. DFT has Dy with its 4f shell in the core, so the edges leave out any 4f levels.", "By our own rule, a cell is partly crystallised if its cations' strongest Bragg peak is over half a perfect crystal's. Glassy ones have 0.15 to 0.4 of it, and some lie between.", "The hybrid's gaps of these glasses can miss those of real films by about 2 eV either way. Silica's is 9.9 eV against a measured 8.9 (Afanas'ev and Stesmans, 2000), and MgO's barriers on GaN are 2.3 eV for holes and 0.1 for electrons, against a measured 1.2 and 2.8 (Supardan and colleagues, 2019)."], "quench_ps": 13.8, "partly_crystallised": false, "density_g_cm3": 6.423, "optical_permittivity_zz": 3.951, "gap_ev": {"r2scan": 1.987, "hse06": 3.01, "dielectric_dependent_pbe0": 3.774, "dielectric_dependent_pbe0_with_vibrations": 3.612}, "cations": {"Dy": {"anions_around": 7.25, "median_bond_angstrom": 2.339}, "Sn": {"anions_around": 5.688, "median_bond_angstrom": 2.065}}, "largest_force_left_ev_angstrom": 0.044, "structure_from_learned_potential": {"lattice_angstrom": [[11.853, 0.0, 0.0], [0.0, 11.853, 0.0], [0.0, 0.0, 11.853]], "sites_fractional": [["O", 0.5054, 0.6654, 0.9304], ["Dy", 0.7301, 0.8568, 0.7693], ["O", 0.2129, 0.9535, 0.5736], ["O", 0.3979, 0.4253, 0.5229], ["Sn", 0.2448, 0.1166, 0.6191], ["O", 0.7311, 0.6308, 0.1764], ["Sn", 0.3335, 0.4687, 0.2127], ["O", 0.5808, 0.4516, 0.8192], ["Sn", 0.4641, 0.4933, 0.9404], ["O", 0.4116, 0.1116, 0.58], ["O", 0.557, 0.2801, 0.993], ["Sn", 0.7994, 0.5544, 0.6949], ["O", 0.8779, 0.6422, 0.5618], ["Sn", 0.6678, 0.665, 0.0164], ["O", 0.5241, 0.7107, 0.159], ["O", 0.36, 0.8729, 0.95], ["Sn", 0.0501, 0.0324, 0.0918], ["Sn", 0.6967, 0.4092, 0.4957], ["O", 0.8122, 0.4353, 0.8209], ["Sn", 0.2387, 0.3567, 0.5317], ["O", 0.6236, 0.1437, 0.2695], ["O", 0.9332, 0.4186, 0.1931], ["O", 0.3581, 0.9635, 0.3817], ["O", 0.7548, 0.3299, 0.076], ["O", 0.7272, 0.5418, 0.3837], ["Sn", 0.552, 0.693, 0.5734], ["O", 0.8597, 0.9111, 0.6221], ["O", 0.945, 0.6749, 0.2333], ["Sn", 0.0304, 0.9281, 0.6043], ["O", 0.6046, 0.4931, 0.0369], ["O", 0.2964, 0.818, 0.153], ["Sn", 0.4833, 0.9929, 0.4945], ["O", 0.5115, 0.4593, 0.2626], ["O", 0.0699, 0.1997, 0.1529], ["O", 0.4012, 0.6358, 0.6134], ["O", 0.9521, 0.8913, 0.079], ["O", 0.22, 0.1953, 0.4636], ["Sn", 0.6232, 0.9885, 0.2132], ["Sn", 0.3275, 0.5749, 0.4601], ["O", 0.8369, 0.161, 0.6572], ["O", 0.072, 0.3678, 0.522], ["Sn", 0.2822, 0.7932, 0.6028], ["Sn", 0.0479, 0.5986, 0.5824], ["O", 0.7609, 0.9061, 0.1795], ["Dy", 0.1872, 0.0274, 0.3728], ["Dy", 0.4052, 0.802, 0.3067], ["Sn", 0.6925, 0.369, 0.9223], ["O", 0.8179, 0.6003, 0.9778], ["O", 0.3877, 0.3195, 0.1499], ["O", 0.9527, 0.2904, 0.942], ["O", 0.9791, 0.5511, 0.7314], ["Dy", 0.0559, 0.3886, 0.3314], ["O", 0.41, 0.1052, 0.9742], ["O", 0.2406, 0.4376, 0.3761], ["Sn", 0.8041, 0.9503, 0.0157], ["Dy", 0.4742, 0.3779, 0.6868], ["O", 0.0326, 0.5182, 0.9884], ["O", 0.1001, 0.7591, 0.6052], ["O", 0.5907, 0.9156, 0.3758], ["O", 0.4747, 0.937, 0.1686], ["Dy", 0.9451, 0.129, 0.8184], ["Sn", 0.9549, 0.2655, 0.5881], ["O", 0.0133, 0.3035, 0.7435], ["Sn", 0.3383, 0.9846, 0.0816], ["Sn", 0.9828, 0.43, 0.8549], ["O", 0.1818, 0.9948, 0.9945], ["O", 0.0639, 0.9519, 0.7759], ["O", 0.6197, 0.2941, 0.5998], ["O", 0.5242, 0.6739, 0.406], ["O", 0.2725, 0.0753, 0.7825], ["O", 0.9203, 0.0984, 0.0078], ["O", 0.3607, 0.3994, 0.8504], ["O", 0.8375, 0.9762, 0.8531], ["Sn", 0.6003, 0.5992, 0.2727], ["Sn", 0.9108, 0.266, 0.0996], ["O", 0.6995, 0.8207, 0.9597], ["O", 0.2047, 0.5345, 0.5806], ["O", 0.6914, 0.3192, 0.3573], ["O", 0.7192, 0.6733, 0.7732], ["O", 0.8374, 0.4129, 0.5863], ["Sn", 0.6689, 0.1521, 0.682], ["O", 0.3515, 0.5585, 0.0573], ["Sn", 0.9177, 0.5663, 0.1045], ["Dy", 0.5859, 0.3093, 0.1759], ["O", 0.091, 0.9655, 0.2348], ["Sn", 0.3925, 0.7296, 0.044], ["O", 0.0596, 0.1165, 0.6221], ["Sn", 0.5738, 0.1245, 0.9167], ["O", 0.2038, 0.2421, 0.9538], ["O", 0.2738, 0.7898, 0.7666], ["O", 0.6343, 0.5352, 0.5982], ["O", 0.7135, 0.2132, 0.8436], ["Sn", 0.3339, 0.2227, 0.8554], ["O", 0.8167, 0.0164, 0.3815], ["O", 0.449, 0.8468, 0.5769], ["Sn", 0.2183, 0.9245, 0.8428], ["O", 0.6689, 0.805, 0.594], ["O", 0.9163, 0.2538, 0.4213], ["O", 0.2811, 0.2779, 0.6797], ["O", 0.3438, 0.6134, 0.2916], ["Sn", 0.7829, 0.1761, 0.3483], ["O", 0.8113, 0.7888, 0.3886], ["O", 0.2737, 0.1006, 0.1874], ["Dy", 0.9281, 0.8812, 0.2735], ["O", 0.4887, 0.2131, 0.7836], ["O", 0.6599, 0.049, 0.0426], ["Sn", 0.7474, 0.9113, 0.4895], ["O", 0.2789, 0.7389, 0.4456], ["O", 0.644, 0.047, 0.5459], ["O", 0.8582, 0.1513, 0.206], ["Sn", 0.2321, 0.2503, 0.1162], ["O", 0.615, 0.0209, 0.7817], ["O", 0.0326, 0.9324, 0.4367], ["Sn", 0.869, 0.6334, 0.3862], ["O", 0.1793, 0.3992, 0.178], ["O", 0.016, 0.5546, 0.4146]]}, "structure_after_r2scan": {"lattice_angstrom": [[11.711, 0.299, 0.006], [0.299, 11.63, 0.09], [0.006, 0.09, 11.995]], "sites_fractional": [["O", 0.509, 0.6561, 0.9387], ["Dy", 0.7322, 0.8615, 0.7696], ["O", 0.2121, 0.9494, 0.5813], ["O", 0.4091, 0.4252, 0.5289], ["Sn", 0.2347, 0.1182, 0.6204], ["O", 0.7336, 0.6343, 0.1366], ["Sn", 0.3232, 0.4786, 0.2131], ["O", 0.5972, 0.4683, 0.8583], ["Sn", 0.4636, 0.4588, 0.9748], ["O", 0.402, 0.1177, 0.579], ["O", 0.5626, 0.2886, 0.9897], ["Sn", 0.802, 0.5521, 0.6834], ["O", 0.8775, 0.6407, 0.5573], ["Sn", 0.6784, 0.6426, 0.9587], ["O", 0.5095, 0.7174, 0.1764], ["O", 0.3729, 0.8804, 0.9457], ["Sn", 0.0528, 0.0276, 0.0925], ["Sn", 0.6872, 0.4163, 0.4861], ["O", 0.8122, 0.4168, 0.7874], ["Sn", 0.2478, 0.3627, 0.5344], ["O", 0.6357, 0.1396, 0.2713], ["O", 0.9298, 0.4073, 0.1994], ["O", 0.3502, 0.9723, 0.3829], ["O", 0.7452, 0.3062, 0.0939], ["O", 0.7187, 0.5479, 0.3659], ["Sn", 0.5461, 0.7034, 0.5626], ["O", 0.8587, 0.9103, 0.6274], ["O", 0.936, 0.6654, 0.2293], ["Sn", 0.0305, 0.9246, 0.6088], ["O", 0.585, 0.4839, 0.0897], ["O", 0.2962, 0.8318, 0.1437], ["Sn", 0.4753, 0.9962, 0.4934], ["O", 0.4937, 0.4555, 0.2831], ["O", 0.0751, 0.2004, 0.1283], ["O", 0.4124, 0.6314, 0.6303], ["O", 0.963, 0.8843, 0.0859], ["O", 0.2118, 0.2066, 0.4635], ["Sn", 0.6257, 0.9822, 0.2197], ["Sn", 0.3437, 0.5748, 0.4515], ["O", 0.8263, 0.1674, 0.6517], ["O", 0.0717, 0.3845, 0.5379], ["Sn", 0.2806, 0.7806, 0.6149], ["Sn", 0.0519, 0.5882, 0.5783], ["O", 0.7686, 0.901, 0.1837], ["Dy", 0.1735, 0.0336, 0.3858], ["Dy", 0.3917, 0.8037, 0.3047], ["Sn", 0.7229, 0.3591, 0.9282], ["O", 0.7982, 0.514, 0.9742], ["O", 0.3867, 0.3465, 0.113], ["O", 0.9113, 0.3008, 0.9452], ["O", 0.9813, 0.5487, 0.7286], ["Dy", 0.0608, 0.3844, 0.3399], ["O", 0.4122, 0.1183, 0.9622], ["O", 0.2489, 0.4356, 0.3771], ["Sn", 0.8088, 0.9388, 0.0204], ["Dy", 0.4919, 0.4311, 0.6986], ["O", 0.0203, 0.5199, 0.9867], ["O", 0.0987, 0.7516, 0.6135], ["O", 0.5905, 0.9122, 0.3832], ["O", 0.4745, 0.9454, 0.1756], ["Dy", 0.9223, 0.1291, 0.822], ["Sn", 0.9533, 0.2699, 0.59], ["O", 0.0121, 0.2911, 0.7502], ["Sn", 0.3455, 0.9941, 0.0745], ["Sn", 0.9781, 0.427, 0.8528], ["O", 0.1846, 0.006, 0.9901], ["O", 0.0649, 0.9611, 0.7761], ["O", 0.6153, 0.314, 0.601], ["O", 0.5045, 0.6569, 0.4089], ["O", 0.2782, 0.0776, 0.7799], ["O", 0.9149, 0.0959, 0.0103], ["O", 0.3726, 0.4081, 0.8463], ["O", 0.8426, 0.9654, 0.8597], ["Sn", 0.6003, 0.5813, 0.2324], ["Sn", 0.9086, 0.2562, 0.1074], ["O", 0.7192, 0.8072, 0.9547], ["O", 0.2176, 0.5396, 0.5766], ["O", 0.6933, 0.3188, 0.3548], ["O", 0.7313, 0.666, 0.7899], ["O", 0.837, 0.4162, 0.563], ["Sn", 0.6536, 0.1613, 0.6794], ["O", 0.3429, 0.5675, 0.0578], ["Sn", 0.9009, 0.5541, 0.1075], ["Dy", 0.5774, 0.3035, 0.1807], ["O", 0.1006, 0.9711, 0.2388], ["Sn", 0.3971, 0.7319, 0.0438], ["O", 0.0554, 0.1151, 0.6063], ["Sn", 0.5793, 0.1285, 0.9165], ["O", 0.2035, 0.2705, 0.9341], ["O", 0.2727, 0.7851, 0.7768], ["O", 0.6382, 0.5441, 0.5997], ["O", 0.7241, 0.2032, 0.8476], ["Sn", 0.3364, 0.2337, 0.836], ["O", 0.819, 0.0135, 0.3911], ["O", 0.4452, 0.8518, 0.5832], ["Sn", 0.2224, 0.93, 0.8434], ["O", 0.675, 0.7947, 0.5979], ["O", 0.9309, 0.2509, 0.4203], ["O", 0.2635, 0.2803, 0.6827], ["O", 0.314, 0.6262, 0.2873], ["Sn", 0.795, 0.1752, 0.3501], ["O", 0.8161, 0.7919, 0.391], ["O", 0.2901, 0.1217, 0.1731], ["Dy", 0.9362, 0.8836, 0.2806], ["O", 0.5035, 0.2302, 0.773], ["O", 0.6577, 0.0406, 0.0431], ["Sn", 0.7455, 0.9102, 0.4958], ["O", 0.2836, 0.741, 0.4568], ["O", 0.6346, 0.0481, 0.5501], ["O", 0.8866, 0.1328, 0.2203], ["Sn", 0.2309, 0.2635, 0.0944], ["O", 0.6154, 0.023, 0.7828], ["O", 0.0339, 0.9247, 0.4418], ["Sn", 0.8658, 0.6305, 0.3829], ["O", 0.1759, 0.3991, 0.1839], ["O", 0.0214, 0.5582, 0.4097]]}, "run_times": ["r²SCAN and HSE06 on the channel's crystal in our DFT code (4 atoms): 11 s on 16 vCPUs (Intel Xeon).", "melt, quench and vibrations of the glass with PET-MAD, 6 runs (116 atoms): 2,142 to 3,039 s each on 4 vCPUs (AMD EPYC).", "r²SCAN relaxation of the glass in our DFT code, 6 runs (116 atoms): 229 to 1,131 s each on 16 vCPUs (AMD EPYC, Intel Xeon).", "levels of the glass in our DFT code, once with HSE06 and twice with dielectric-dependent PBE0, 6 runs (116 atoms): 370 to 496 s each on 16 vCPUs (AMD EPYC).", "melt and quench of the insulator on the channel with PET-MAD, 10 runs (293 atoms): 762 to 4,343 s each on 16 vCPUs (AMD EPYC, Intel Xeon).", "r²SCAN relaxation of the stack in our DFT code, 10 runs (383 atoms): 339 to 1,789 s each on 16 vCPUs (AMD EPYC, Intel Xeon)."]}